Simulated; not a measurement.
{"formula": "LiMnFeF6", "space_group": "P321", "property": "magnetic ground state among collinear orders", "method": {"name": "r²SCAN+U (U = 1.7 eV on Mn and 2.5 eV on Fe)", "program": "dft", "known_error": "On oxides and halides with a U in our tests, it told rightly whether a magnet has a net moment or is an antiferromagnet in 158 of 184, missed measured ordered moments by 0.3 μB on average, and gave an order to 10 of 11 that really have none. Its competing phases and elements may have used any of our builds. Put on one zero, their energies agreed within 0.13 meV per atom in nine of ten, but about one magnetic run in fifty ended in another state."}, "notes": ["The moments are spins alone, and a site's is that within a sphere whose radius is about 0.4 of its atom's shortest bond.", "A label such as F1 counts that element's sites, in the structure's order.", "In our tests on five chlorides and bromides, the gap in r²SCAN with a U was up to 1.5 eV too narrow. We have tested no fluoride, whose gap may be several eV too narrow."], "caution": "Some of these results are doubtful; see the notes after them.", "structure": {"cell": {"a": 8.654, "c": 4.657}, "sites": [["Li", "1a", 0, 0, 0], ["Li", "2d", "1/3", "2/3", 0.4955], ["Mn", "3e", 0.6453, 0, 0], ["Fe", "3f", 0.3119, 0, 0.5], ["F", "6g", 0.1101, 0.221, 0.2409], ["F", "6g", 0.1092, 0.5331, 0.2703], ["F", "6g", 0.2176, 0.4389, 0.7246]], "relaxed_in": "r²SCAN+U (U = 1.7 eV on Mn and 2.5 eV on Fe)", "starting_structure": "a calculated one from the Materials Project"}, "values": {"magnetic_order": "ferrimagnetic", "kind_of_order_is_decided_in_this_method": true, "net_moment_μB_per_formula_unit": 0.0, "site_moments_μB": {"Mn": 4.21, "Fe": -4.06, "F1": -0.07, "F2": -0.05, "F3": -0.06}, "list_of_orders": [{"order": "the ground state's order (spins opposed in all of the Fe–Mn pairs at 3.71 Å, all at 3.73 Å and none of the Fe–Fe pairs at 4.68 Å)", "energy_meV_per_magnetic_atom": -76}, {"order": "spins opposed in 1/3 of the Fe–Mn pairs at 3.71 Å, all at 3.73 Å and none of the Fe–Fe pairs at 4.68 Å", "energy_meV_per_magnetic_atom": -61}, {"order": "spins opposed in 2/3 of the Fe–Mn pairs at 3.71 Å, 2/3 at 3.73 Å and 2/3 of the Fe–Fe pairs at 4.68 Å", "energy_meV_per_magnetic_atom": -52}, {"order": "parallel spins", "energy_meV_per_magnetic_atom": 0}]}, "ground_state": {"method": "r²SCAN+U", "program": "dft", "energy_above_hull_meV_per_atom": 0}, "notes_on_the_results": {"notes": ["By their coarse meshes of k-points, the list's energies can be several meV off.", "Spins are opposed in all of the Fe–Mn pairs at 3.72 Å and in none of the Fe–Fe pairs at 4.66 Å.", "This is the lowest state found from 15 collinear starts. The list's distances and energies, per Mn or Fe atom, are from rougher runs with fewer k-points, on the structure relaxed from parallel spins. With the two compared states relaxed and with the full k-points, this state lies 82 meV per Mn or Fe atom below parallel spins. The list leaves out further states, from −51 up."]}}